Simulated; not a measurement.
{"material": "amorphous Si₁₄Ga₅Te₇₂.₁Se₈.₉", "family": "chalcogenide glasses", "design": {"Ge": 0, "As": 0, "Sb": 0, "Si": 14, "Ga": 5, "chalcogens": {"Te": 89, "Se": 11}}, "nominal_atomic_percent": {"Si": 14, "Ga": 5, "Te": 72.09, "Se": 8.91}, "method": "A learned potential (a NEP fitted to r²SCAN-D3) cooled 16 melts of about 400 atoms from 1400 K at 0.5 K/ps in LAMMPS. The melts were cooled under 0.1 GPa, which was then released. The densities and neighbours are the potential's, at 300 K, over the 16 that stayed amorphous. The mean coordination counts an atom's neighbours, which lie within 1.18 times the sum of the covalent radii. The neighbours are counted in the same way. The rest are means over small cells, which the potential quenched faster. r²SCAN-D3 in the DFT code relaxed the atoms without spin, in a cell whose volume the potential had set, and HSE06 was run on the result. A gap lies between a cell's highest filled and lowest empty levels at Γ. The gap without tail states leaves about four orbitals per hundred atoms out of each band. The formation energy is from the elements' crystals, with no correction. The quench is many orders of magnitude faster than any real melt's, and the glass has no hydrogen or pores, so a deposited film may be denser or lighter. This composition may crystallise or unmix when it is really melted. In tests r²SCAN-D3 lowered the potential's resting cells by 20 to 75 meV/atom, so the potential's structures are approximate.", "check_against_measurements": {"summary": "This method's density was compared with 44 bulk chalcogenide glasses. It was 5% low on average and 12% low at worst, and a change between any two was off by 4.4% (root mean square). Between like glasses of one series it did no better than keeping the volume of an atom constant. The error follows the composition, for a reason that is unchecked. Ge–As–Se glasses with at most 25% Ge and at least 60% Se were 6 to 10% too light and GeS₂ 12%, while selenides with 33 to 40% Ge were within 2%, glasses with Ga within about 3%, and tellurides 0 to 5% too light. The number density is the same quantity over the known mean mass, so it has the same errors. No deposited film was compared, and nor was any gap, formation energy or coordination number.", "properties": {"density": {"bar": "met", "least_change_taken_as_resolved": "13%"}, "number density": {"bar": "met", "least_change_taken_as_resolved": "13%"}}}, "density_g_per_cm3": {"mean": 4.956, "standard_error": 0.009}, "atoms_per_nm3": {"mean": 28.038, "standard_error": 0.05}, "mean_coordination": {"mean": 2.538, "standard_error": 0.007}, "formation_energy_ev_per_atom": {"mean": -0.031, "standard_error": 0.004}, "r2scan_gap_ev": {"mean": 0.421, "standard_error": 0.068}, "r2scan_gap_without_tail_states_ev": {"mean": 1.078, "standard_error": 0.03}, "hse06_gap_ev": {"mean": 0.651, "standard_error": 0.101}, "hse06_gap_without_tail_states_ev": {"mean": 1.451, "standard_error": 0.033}, "each_glass_density_g_per_cm3": [4.957, 5.009, 4.887, 4.979, 4.987, 4.927, 4.956, 4.987, 5.008, 4.946, 4.888, 4.939, 4.954, 4.951, 4.977, 4.942], "neighbours": {"Ga": {"Si": {"number": 0.003, "distance_angstrom": 2.726}, "Se": {"number": 0.597, "distance_angstrom": 2.44}, "Te": {"number": 3.397, "distance_angstrom": 2.648}}, "Si": {"Ga": {"number": 0.001, "distance_angstrom": 2.726}, "Si": {"number": 0.132, "distance_angstrom": 2.355}, "Se": {"number": 1.023, "distance_angstrom": 2.297}, "Te": {"number": 2.845, "distance_angstrom": 2.537}}, "Se": {"Ga": {"number": 0.335, "distance_angstrom": 2.44}, "Si": {"number": 1.606, "distance_angstrom": 2.297}, "Te": {"number": 0.075, "distance_angstrom": 2.657}}, "Te": {"Ga": {"number": 0.235, "distance_angstrom": 2.648}, "Si": {"number": 0.552, "distance_angstrom": 2.537}, "Se": {"number": 0.009, "distance_angstrom": 2.657}, "Te": {"number": 1.421, "distance_angstrom": 2.876}}}, "small_cells": {"asked": 6, "relaxed": 6, "with_hse06": 6, "whose_relaxation_ended_early": 0, "with_crystalline_order": 0}, "run_times": ["a learned potential's quench at 0.5 K/ps in LAMMPS, 4 melts to a run, 4 runs (399 to 401 atoms): 7,049 to 7,253 s each on 4 vCPUs (AMD EPYC).", "a learned potential's quench of 6 small cells in LAMMPS (79 atoms): 246 s on 4 vCPUs (AMD EPYC).", "r²SCAN-D3 relaxation, 6 runs (79 atoms): 183 to 784 s each on 16 vCPUs (AMD EPYC, Intel Xeon).", "r²SCAN-D3 single point, 6 runs (79 atoms): 10 to 19 s each on 16 vCPUs (AMD EPYC).", "HSE06 single point, 6 runs (79 atoms): 27 to 47 s each on 16 vCPUs (AMD EPYC)."]}